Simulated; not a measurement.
{"formula": "La2NCl3", "space_group": "Ibam", "property": "dielectric response", "method": {"name": "r²SCAN perturbation theory, at 0 K", "program": "dft", "known_error": "In our tests against measurements, in r²SCAN, electronic permittivities of main-group and closed-shell compounds were typically 4% too high (65 crystals)."}, "notes": ["The indices and the reflectance, at normal incidence, hold well below the gap and above the vibrations, and the polarisability is by Clausius and Mossotti's relation. A single permittivity is a mean over directions, and the single index and the reflectance follow from the mean electronic permittivity. The principal indices are listed lowest first, and the birefringence is their spread.", "Tensors have x along a and y in the plane of a and b, and a Born tensor is that of the atom at its site's listed position, with a row for each direction of the field. An element's sites are numbered in the structure's order.", "The listed frequencies are harmonic, at Γ and transverse, with each degenerate set given once. Stability away from Γ wasn't calculated.", "The remaining notes are on the crystal's structure and ground state.", "The gap of a halide in r²SCAN is typically 25 to 35% too narrow, by our tests."], "caution": "Some of these results are doubtful; see the notes after them.", "structure": {"cell": {"a": 6.946, "b": 13.829, "c": 6.171}, "sites": [["La", "8j", 0.177, 0.0937, 0], ["N", "4a", 0, 0, 0.25], ["Cl", "4b", 0.5, 0, 0.25], ["Cl", "8j", 0.1886, 0.8031, 0]], "relaxed_in": "r²SCAN", "starting_structure": "a calculated one from the Materials Project"}, "values": {"static_permittivity": null, "electronic_permittivity": 4.08, "ionic_permittivity": null, "refractive_index": 2.02, "principal_refractive_indices": [1.985, 1.988, 2.086], "birefringence": 0.101, "reflectance_below_the_gap": 0.114, "electronic_polarisability_Å3_per_formula_unit": 17.9, "static_permittivity_tensor": null, "electronic_permittivity_tensor": [[3.94, 0, 0], [0, 3.95, 0], [0, 0, 4.35]], "born_charges_e": [{"site": "La", "mean": 3.88, "tensor": [[3.74, 0.44, 0], [0.44, 3.67, 0], [0, 0, 4.24]]}, {"site": "N", "mean": -3.51, "tensor": [[-2.85, 0, 0], [0, -3.03, 0], [0, 0, -4.66]]}, {"site": "Cl1", "mean": -1.36, "tensor": [[-2.08, 0, 0], [0, -0.79, 0], [0, 0, -1.23]]}, {"site": "Cl2", "mean": -1.44, "tensor": [[-1.27, 0.62, 0], [0.58, -1.76, 0], [0, 0, -1.29]]}], "infrared_active_frequencies_cm-1": [28, 71, 109, 122, 131, 132, 147, 185, 194, 197, 333, 464, 493], "permittivity_that_each_adds": null, "other_optical_frequencies_cm-1": [64, 68, 75, 88, 90, 105, 109, 132, 147, 149, 158, 176, 176, 206, 210, 213, 290, 336, 358, 559], "highest_polar_longitudinal_frequency_cm-1": 549}, "ground_state": {"method": "r²SCAN", "program": "dft", "energy_above_hull_meV_per_atom": 0, "magnetic_order": "none"}, "notes_on_the_results": {"notes": ["The static permittivity is too unsure to count as a result. It rests on a polar vibration so soft, at 28 cm⁻¹, that a small error in the forces would change it by more than a fifth. As calculated, the static permittivity would be 10.3 along a, 10.5 along b and 84.0 along c, with a mean of 34.9. The polar vibrations' mean frequency, weighted by what each adds and taken over inverse squares, is only roughly 32 cm⁻¹.", "The lowest optical vibration's kinetic energy is 83% Cl and 17% La, and the highest one's 98% N.", "The structure's symmetry forbids piezoelectricity.", "The remaining notes are on the crystal's structure and ground state.", "Learned potentials relaxed some other structures of this formula and put them higher, and DFT didn't calculate them, so one may still be lower."]}, "run_times": {"this_property": ["r²SCAN DFPT Γ-point phonons, permittivity and Born charges with their ground state (12 atoms, 32 k-points, further k-points of its own for the field's response): 24 s on 16 vCPUs (AMD EPYC)."]}}